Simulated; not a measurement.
{"formula": "RbCoTiSe3", "space_group": "P2_1/m", "property": "altermagnetism and spin splitting", "method": {"name": "r²SCAN", "program": "dft", "known_error": "Its classing of a given order agreed with a second analysis for all 137 antiferromagnets in our tests, so it is as sure as the calculated order and structure."}, "notes": ["These values belong to the calculated collinear order, which may well not be the real one, and another order would have others.", "In the calculated order, spins are opposed in all of the Co–Co pairs at 2.72 Å and in none at 3.75 Å. The real crystal's pattern can be another.", "The remaining notes are on the crystal's structure and ground state.", "A non-collinear magnetic order, of which none was calculated, may be lower.", "r²SCAN's large moments can open a gap in a chalcogenide or pnictide of Fe, Co or Ni that is really a metal, as FeSe is, though a real gap may also be over twice as wide.", "r²SCAN can choose the wrong magnetic order, or give one to a crystal that really has none.", "r²SCAN puts the magnetic metals Cr, Fe and Co too low in energy beside many of their compounds, so this crystal's energy above the hull may be too high."], "caution": "The crystal's structure or ground state is in some doubt; see the notes after the results.", "structure": {"cell": {"a": 8.902, "b": 3.745, "c": 9.779, "beta": 115.22}, "sites": [["Rb", "2e", 0.239, 0.25, 0.2552], ["Co", "2e", 0.0791, 0.25, 0.608], ["Ti", "2e", 0.6917, 0.25, 0.1635], ["Se", "2e", 0.1218, 0.25, 0.864], ["Se", "2e", 0.5246, 0.25, 0.8643], ["Se", "2e", 0.7779, 0.25, 0.4457]], "relaxed_in": "r²SCAN", "starting_structure": "a calculated one from the Alexandria database"}, "values": {"is_altermagnet": false, "largest_spin_moment_within_a_sphere_μB": 1.85}, "ground_state": {"method": "r²SCAN", "program": "dft", "energy_above_hull_meV_per_atom": 2, "magnetic_order": "antiferromagnetic"}, "notes_on_the_results": {"notes": ["It isn't an altermagnet, since an inversion takes one spin's atoms to the other's, which makes the two spins' bands the same at every k-point. None of the orders that were searched is one.", "The remaining notes are on the crystal's structure and ground state.", "Against the structure on which the magnetic orders were first compared, the lowest one's relaxation strains the crystal by up to 1.2% and shifts atoms by up to 0.12 Å."]}}